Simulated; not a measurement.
{"formula": "Sc3CrO6", "space_group": "R-3", "property": "the electronic and static permittivities, Born charges and optical vibrations at Γ", "method": {"name": "the dielectric response, starting from the crystal as relaxed in r²SCAN+U (U = 1 eV on Cr)", "program": "our DFT code", "run_in": "r²SCAN+U, with HSE06's ε∞", "as_run": ["Our DFT code calculated the vibrations at Γ and the Born charges in r²SCAN+U, from the forces and the Berry phases with atoms moved, for the relaxed crystal, in its magnetic order. Perturbation theory here doesn't take that functional with spin, so the electronic permittivity is HSE06's, on the same structure. In our tests HSE06's electronic permittivity was 5% below the measured one in MnO, and 7 to 25% below PBEsol+U's in four oxides."], "by_quantity": ["birefringence: HSE06, on the structure from r²SCAN+U, of the electrons alone, at long wavelengths; in size", "electronic permittivity: HSE06, on the structure from r²SCAN+U", "refractive index: HSE06, on the structure from r²SCAN+U, of the electrons alone, at long wavelengths"], "in_general": "Perturbation theory gives the electronic permittivity and, except in most magnets, the Born charges. Where it can't take the ground state's functional, another stands in. Harmonic vibrations give the ions' part. Against measurements, r²SCAN's electronic permittivity was typically 5% off (HSE06's 2%), at worst 31% high or 66% low, and the top frequency 3%. Across 120 crystals, r²SCAN's static permittivity was typically 4% off below 20, and 21% above. Our DFT code gives the electrons' response and force constants. A repeat uses VASP. Our own scripts take slopes where runs give only forces or Berry phases, impose symmetry and sum rules, find the modes, and apply Gonze and Lee's formulas."}, "notes": ["Our DFT code calculated the vibrations at Γ and the Born charges in r²SCAN+U, from the forces and the Berry phases with atoms moved, for the relaxed crystal, in its magnetic order. Perturbation theory here doesn't take that functional with spin, so the electronic permittivity is HSE06's, on the same structure. In our tests HSE06's electronic permittivity was 5% below the measured one in MnO, and 7 to 25% below PBEsol+U's in four oxides."], "structure": {"cell": {"a": 8.773, "c": 10.225}, "sites": [["Sc", "18f", 0.0426, 0.2673, 0.2051], ["Cr", "3a", 0, 0, 0], ["Cr", "3b", 0, 0, 0.5], ["O", "18f", 0.0247, 0.2087, 0.4009], ["O", "18f", 0.0274, 0.1867, 0.8784]], "relaxed_in": "r²SCAN+U (U = 1 eV on Cr)", "starting_structure": "a calculated one from the Alexandria database"}, "values": {"electronic_permittivity": "4.13 (in HSE06, on the structure from r²SCAN+U)", "static_permittivity": 13.0, "refractive_index": "2.031 (in HSE06, on the structure from r²SCAN+U)", "birefringence": "0.021 (in HSE06, on the structure from r²SCAN+U)", "lowest_optical_vibration_at_Γ_in_cm⁻¹": "167 (in r²SCAN+U)", "highest_vibration_at_Γ_without_the_longitudinal_shift_in_cm⁻¹": "698 (in r²SCAN+U)", "highest_vibration_at_Γ_with_the_longitudinal_shift_in_cm⁻¹": 756}, "notes_on_the_results": {"notes": ["Electronic permittivity ε∞, with the ions held: 4.15 in the plane of a and b and 4.07 along c, with a mean of 4.13. Well below the gap and above the vibrations, the mean gives a refractive index of 2.031, and the birefringence is 0.021, with the lower index for a field along c.", "Born charges in e, as means over directions: Sc +3.76, Cr1 +3.05 (principal values +2.69, +2.69 and +3.76), Cr2 +3.15 (principal values +2.36, +3.54 and +3.54), O1 −2.39 (principal values −3.08, −2.10 and −1.99), O2 −2.40 (principal values −3.04, −2.49 and −1.69).", "Static permittivity, with the ions free and the cell held: 13.4 in the plane of a and b and 12.3 along c, with a mean of 13.0. Of the 8.89 that the ions add to the mean, 1.81 comes from the vibration at 315 cm⁻¹ (kinetic energy 44% O, 32% Sc and 24% Cr), 1.38 from that at 404 cm⁻¹ (64% O, 20% Cr and 16% Sc) and 1.11 from that at 434 cm⁻¹ (59% O, 25% Cr and 16% Sc). The lowest vibration that adds 0.1 or more is at 245 cm⁻¹ (66% Sc, 17% O and 17% Cr), and adds 0.12. The polar vibrations' mean frequency, weighted by what each adds and taken over inverse squares, is 382 cm⁻¹.", "Optical vibrations at Γ, without the longitudinal shift, run from 167 to 698 cm⁻¹, and number 57. The lowest one's kinetic energy is 58% Sc, 28% O and 14% Cr, and the highest one's 98% O. With the field that a long polar wave brings, the highest frequency in any direction is 756 cm⁻¹, and that vibration's kinetic energy is 71% O and 21% Sc.", "For comparison, the crystal was relaxed again and calculated wholly in PBEsol, with a U of 2.8 eV on Cr. Its volume there is 1.2% smaller. That gives a mean electronic permittivity of 4.90 and a static one of 14.0, with the lowest vibration at 163 cm⁻¹."]}, "run_times": {"this_calculation": ["Our DFT code, r²SCAN+U finite-difference Γ-point phonons with their ground state (20 atoms, 54 k-points, spin-polarised): 4.8 min on 16 vCPUs (AMD EPYC).", "Our DFT code, r²SCAN+U single point with Berry-phase polarisation (20 atoms, 4×4×4 k-mesh, spin-polarised): 70 s on 4 vCPUs (Intel Xeon).", "Our DFT code, r²SCAN+U single point with Berry-phase polarisation, 20 runs (20 atoms, 4×4×4 k-mesh, spin-polarised): 37 to 83 s each on 16 vCPUs, summing to 17 min.", "Our DFT code, HSE06 single point (20 atoms, 3×3×3 k-mesh, spin-polarised): 19 s on 16 vCPUs (AMD EPYC).", "Our DFT code, HSE06 DFPT permittivity and Born charges with their ground state (20 atoms, 3×3×3 k-mesh, spin-polarised): 3.8 min on 32 vCPUs (AMD EPYC).", "Our DFT code, PBEsol+U single point (20 atoms, 54 k-points, spin-polarised): 14 s on 4 vCPUs (Intel Xeon).", "Our DFT code, PBEsol+U single point (20 atoms, 196 k-points, spin-polarised): 7 s on 16 vCPUs (AMD EPYC).", "Our DFT code, PBEsol+U relaxation (20 atoms, 54 k-points, spin-polarised, 5 steps): 8 s on 16 vCPUs (AMD EPYC).", "Our DFT code, PBEsol+U single point with band energies, 3 runs (20 atoms, 196 k-points, spin-polarised): from 11 s (bands at 30 k-points) to 26 s (bands at 38 k-points) on 16 vCPUs, summing to 49 s.", "Our DFT code, PBEsol+U DFPT Γ-point phonons, permittivity and Born charges with their ground state (20 atoms, 81 k-points, spin-polarised): 5.2 min on 16 vCPUs (AMD EPYC).", "Together these used 9.8 vCPU-hours."]}}